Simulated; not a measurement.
{"formula": "LaY2In3Te6", "space_group": "C2/m", "property": "Seebeck coefficient against doping and temperature", "of": {"carriers": "holes"}, "method": {"name": "Boltzmann equation at a constant relaxation time, on HSE06's bands with spin–orbit coupling, as our own script fitted them to its levels and r²SCAN's", "program": "The DFT code and BoltzTraP2 26.3.1", "known_error": "In our tests on 16 doped crystals with gaps under 1 eV in r²SCAN, it missed 66 measured coefficients by 20 μV/K in the median, and nine in ten by under 70. Our checks add no k-points between the lines that a note describes, so a value can occasionally be off by several times what they show, above all where many bands cross near an edge, as in a supercell."}, "notes": ["The undoped values hang on the gap, and the coefficient above all on the assumption that electrons and holes have the same relaxation time. At 300 K they hold only for a perfect crystal, since a real one's defects can outnumber so few carriers.", "Each mass is that of one parabolic band with as many holes and the same conductivity or Seebeck coefficient. Those are of the holes alone, and count the undoped crystal's own among them.", "The values without an axis are for grains of all orientations side by side. In so low a symmetry the axes are the conductivity's principal ones, which are found anew at each doping and temperature.", "While one sign of carrier conducts, the coefficient depends on how the relaxation time changes with energy, and not on its length. The second set of values has scattering in proportion to the density of states, which in doped crystals missed measurements by more, nearly always falling short, and sometimes had the wrong sign.", "The highest power factor is sought among the dopings of 10¹⁷ to 10²¹ per cm³ that give the coefficient the carriers' own sign, and leave the Fermi level within 0.5 eV of the gap.", "Doping only moves the Fermi level in the static crystal's bands, which is crude at 10²¹ per cm³. Phonon drag and polarons are left out, and whether the crystal can be so doped or so heated isn't calculated."], "caution": "Some of these results are doubtful; see the notes after them.", "values": {"net_doping_per_cm3": [1e+18, 1e+19, 1e+20, 1e+21], "seebeck_coefficient_microvolt_per_K": {"300 K": [256, 97, 27, null], "600 K": [148, 160, 54, null], "900 K": [78, 133, 80, null]}, "seebeck_coefficient_with_scattering_by_density_of_states_microvolt_per_K": {"300 K": [210, 60, 7, null], "600 K": [219, 115, 16, null], "900 K": [164, 132, 28, null]}, "seebeck_coefficient_by_axis_microvolt_per_K": {"best conducting": {"300 K": [257, 97, 26, null], "600 K": [248, 165, 53, null], "900 K": [9, 182, 79, null]}, "second": {"300 K": [256, 97, 27, null], "600 K": [79, 156, 54, null], "900 K": [198, 99, 81, null]}, "third": {"300 K": [256, 97, 27, null], "600 K": [109, 158, 55, null], "900 K": [28, 110, 81, null]}}, "conductivity_over_relaxation_time_1e18_per_ohm_m_s": {"300 K": [0.17, 1.6, 12, null], "600 K": [0.44, 1.6, 12, null], "900 K": [1.6, 2.1, 11, null]}, "conductivity_over_relaxation_time_by_axis_1e18_per_ohm_m_s": {"best conducting": {"300 K": [0.21, 1.9, 14, null], "600 K": [0.46, 1.8, 14, null], "900 K": [1.6, 2.4, 13, null]}, "second": {"300 K": [0.16, 1.5, 11, null], "600 K": [0.44, 1.4, 11, null], "900 K": [1.5, 2.0, 10, null]}, "third": {"300 K": [0.16, 1.4, 11, null], "600 K": [0.41, 1.4, 10, null], "900 K": [1.5, 2.0, 10, null]}}, "undoped_seebeck_coefficient_microvolt_per_K": {"300 K": 211, "600 K": 98, "900 K": 68}, "undoped_seebeck_coefficient_with_scattering_by_density_of_states_microvolt_per_K": {"300 K": 464, "600 K": 237, "900 K": 167}, "undoped_seebeck_coefficient_by_axis_microvolt_per_K": {"best conducting": {"300 K": 50, "600 K": 6, "900 K": -6}, "second": {"300 K": 437, "600 K": 250, "900 K": 14}, "third": {"300 K": 161, "600 K": 44, "900 K": 199}}, "undoped_conductivity_over_relaxation_time_1e18_per_ohm_m_s": {"300 K": 0.0097, "600 K": 0.38, "900 K": 1.5}, "undoped_conductivity_over_relaxation_time_by_axis_1e18_per_ohm_m_s": {"best conducting": {"300 K": 0.01, "600 K": 0.39, "900 K": 1.6}, "second": {"300 K": 0.0095, "600 K": 0.37, "900 K": 1.5}, "third": {"300 K": 0.0091, "600 K": 0.36, "900 K": 1.5}}, "undoped_carriers_of_each_sign_per_cm3": {"300 K": 4.3e+16, "600 K": 1.8e+18, "900 K": 8.2e+18}, "fermi_level_below_the_valence_band_top_eV": {"300 K": [-0.01, 0.1, 0.4, null], "600 K": [-0.03, 0.07, 0.39, null], "900 K": [0.02, 0.07, 0.37, null]}, "conductivity_mass_in_electron_masses": {"300 K": [0.16, 0.18, 0.24, null], "600 K": [0.18, 0.19, 0.24, null], "900 K": [0.2, 0.2, 0.25, null]}, "seebeck_mass_in_electron_masses": {"300 K": [0.16, 0.16, 0.19, null], "600 K": [0.16, 0.17, 0.2, null], "900 K": [0.17, 0.17, 0.2, null]}, "highest_power_factor_over_relaxation_time_1e10_W_per_m_K2_s": {"300 K": 1.6, "600 K": 4.3, "900 K": 7.6}, "doping_at_that_power_factor_per_cm3": {"300 K": 5e+18, "600 K": 2e+19, "900 K": 5e+19}, "seebeck_coefficient_at_that_power_factor_microvolt_per_K": {"300 K": 135, "600 K": 122, "900 K": 106}, "gap_of_these_bands_eV": 0.28}, "structure": {"cell": {"a": 7.71, "b": 13.337, "c": 8.412, "beta": 107.75}, "sites": [["La", "2a", 0, 0, 0], ["Y", "4g", 0, 0.333, 0], ["In", "2d", 0, 0.5, 0.5], ["In", "4h", 0, 0.1638, 0.5], ["Te", "4i", 0.2712, 0, 0.7781], ["Te", "8j", 0.2479, 0.1725, 0.226]], "relaxed_in": "r²SCAN+rVV10", "starting_structure": "a calculated one from the Alexandria database"}, "ground_state": {"method": "r²SCAN+rVV10", "program": "dft", "energy_above_hull_meV_per_atom": 53, "magnetic_order": "none"}, "notes_on_the_results": {"notes": ["The bands are r²SCAN's, corrected by a fit to HSE06's own levels at 36 k-points. Near the edges the fit misses a point that is left out of it by about 6 meV, on average.", "The bands have a gap of 0.28 eV, against a gap of 0.17 eV in r²SCAN with spin–orbit coupling. HSE06 was made self-consistent on a thin k-mesh, which can widen a narrow gap by about 0.05 eV. HSE06 places f bands only roughly, so these results would be unreliable if the narrow f bands of La lay near a band edge, which this calculation doesn't tell.", "Within 0.3 eV of their top, the valence bands have maxima at the zone-boundary point k = (0, 0, 0.5) (one valley). Here k is in the reciprocal axes of the conventional cell. Valleys with a barrier of under 15 meV between them count as one. Where two bands cross, the interpolation can make the crossing look like a valley.", "The sums count the calculated bands' states within 1.2 eV of the band edges, with BoltzTraP2's limit on the Fermi function's argument (fd._FD_XMAX) set to 60. For the second set, our script finds the mean squared velocity at each energy in bins of 0.005 meV, on up to eight randomly shifted k-meshes.", "BoltzTraP2 interpolated the bands from 1,116 k-points that symmetry leaves distinct, and misses further points near the edges by about 2 meV. The crystal's lattice planes lie up to 8.0 Å apart, so each k-point near a band edge was put on a line of 16 across the zone, at right angles to those planes. As a check, the sums were repeated with lines of half as many, and with a Fourier series that is smoother from one line to the next, and on a coarser mesh of the interpolated bands, each time with other random shifts. That changes the given tables of Seebeck coefficients and conductivities by 5% or less, with a coefficient's size taken as at least 86 μV/K and at most 500.", "The undoped crystal's own electrons and holes change the coefficient by 10 μV/K or more up to 10¹⁸ per cm³ at 600 K and up to 10¹⁹ at 900 K, and the second set's often at heavier doping and lower temperature too. Those values hang on the gap, and on giving electrons and holes the same relaxation time.", "A null Seebeck coefficient at one doping is where the Fermi level would lie over 0.5 eV beyond the gap, which wasn't calculated.", "The remaining notes are on the crystal's structure and ground state.", "In r²SCAN+rVV10, a gap as narrow as this crystal's is often half the real one, or less."]}, "run_times": {"this_property": ["r²SCAN single point, 2 runs (12 atoms): 11 s (3×3×3 k-mesh) and 18 s (100 k-points) on 4 vCPUs (AMD EPYC).", "r²SCAN single point with band energies, 2 runs (12 atoms, 63 k-points): 11 s (bands at 30 k-points) and 21 s (bands at 119 k-points) on 16 vCPUs (AMD EPYC).", "r²SCAN+SOC single point with band energies, 12 runs (12 atoms, 48 k-points): from 23 s (bands at 5 k-points) to 1.9 min (bands at 68 k-points) on 16 vCPUs (Intel Xeon), summing to 14 min.", "Gaussian-process model of a hybrid's correction to the bands, 3 runs: 2 s each on 4 vCPUs (Intel Xeon), summing to 6 s.", "HSE06+SOC single point with band energies, 3 runs (12 atoms, 12 k-points, light settings): from 2.1 min (bands at 9 k-points) to 3.2 min (bands at 12 k-points) on 32 vCPUs (Intel Xeon), summing to 7.6 min.", "r²SCAN+SOC single point with band energies, 8 runs (12 atoms, 48 k-points, bands at 82 k-points): 77 s to 3.4 min each on 16 vCPUs (Intel Xeon), summing to 19 min.", "BoltzTraP2, band interpolation and Boltzmann transport, 4 runs (12 atoms, 7 bands): from 23 s to 46 s (both of those: 1,116 irreducible k-points) on 4 vCPUs (AMD EPYC), summing to 2.4 min.", "BoltzTraP2, band interpolation and search for valleys (12 atoms, 7 bands, 466 irreducible k-points): 13 s on 4 vCPUs (AMD EPYC).", "Together these used 13 vCPU-hours."]}}